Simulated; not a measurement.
{"formula": "ScInCrF6", "space_group": "C2", "property": "infrared spectrum", "method": {"name": "r²SCAN+U (U = 1 eV on Cr), from the harmonic vibrations at Γ and the Born charges, with those charges from Berry phases, and with the electronic permittivity in HSE06", "program": "dft", "known_error": "In our tests of r²SCAN on 200 measured infrared and Raman lines of 41 crystals, half of the frequencies were within 1.6% and nine in ten within 7%, soft ones worst, but no intensity was compared with a measurement; none of those tests was on a magnet."}, "notes": ["In our tests HSE06's electronic permittivity was 5% below the measured one in MnO, and 7 to 25% below PBEsol+U's in four oxides.", "By symmetry, the optical modes are 11A + 13B, seen in both Raman and infrared spectra.", "Only a few kinds of bond are examined in naming a mode's motion, so it may also stretch others.", "The lines are at their harmonic, transverse frequencies. Stability away from Γ wasn't calculated. Intensities are areas, averaged over directions and for a mole of the formula as it's written. A relative one has the largest as 100. Brackets give the direction of the field that is absorbed. Only the main shares of the kinetic energy are given.", "The remaining notes are on the crystal's structure and ground state.", "In our tests on five chlorides and bromides, the gap in r²SCAN with a U was up to 1.5 eV too narrow. We have tested no fluoride, whose gap may be several eV too narrow.", "r²SCAN+U can choose the wrong magnetic order, or give one to a crystal that really has none."], "caution": "Some of these results are doubtful; see the notes after them.", "structure": {"cell": {"a": 5.813, "b": 9.477, "c": 5.778, "beta": 91.19}, "sites": [["Sc", "2a", 0, 0, 0], ["In", "2b", 0, 0.6815, 0.5], ["Cr", "2a", 0, 0.3354, 0], ["F", "4c", 0.1276, 0.1732, 0.1802], ["F", "4c", 0.1447, 0.8662, 0.2223], ["F", "4c", 0.1945, 0.4795, 0.1631]], "relaxed_in": "r²SCAN+U (U = 1 eV on Cr)", "starting_structure": "a calculated one from the Alexandria database"}, "values": {"infrared_active_lines": 24, "strongest_line_cm-1": 457, "its_intensity_km_per_mol": 620, "total_intensity_km_per_mol": 2969, "highest_polar_longitudinal_frequency_cm-1": 570, "lines": [{"frequency_cm-1": 56, "symmetry": "B (⊥ b)", "relative_intensity": 8, "raman_active": true, "kinetic_energy": "In 63%, F 21%"}, {"frequency_cm-1": 67, "symmetry": "B (⊥ b)", "relative_intensity": 11, "raman_active": true, "kinetic_energy": "In 61%, F 26%"}, {"frequency_cm-1": 68, "symmetry": "A (∥ b)", "relative_intensity": 7, "raman_active": true, "kinetic_energy": "In 62%, F 24%"}, {"frequency_cm-1": 78, "symmetry": "B (⊥ b)", "relative_intensity": 0, "raman_active": true, "kinetic_energy": "F 82%"}, {"frequency_cm-1": 93, "symmetry": "B (⊥ b)", "relative_intensity": 19, "raman_active": true, "kinetic_energy": "F 87%"}, {"frequency_cm-1": 103, "symmetry": "A (∥ b)", "relative_intensity": 0, "raman_active": true, "kinetic_energy": "F 99%"}, {"frequency_cm-1": 135, "symmetry": "B (⊥ b)", "relative_intensity": 5, "raman_active": true, "kinetic_energy": "F 40%, Cr 40%, Sc 19%"}, {"frequency_cm-1": 142, "symmetry": "A (∥ b)", "relative_intensity": 0, "raman_active": true, "kinetic_energy": "F 97%"}, {"frequency_cm-1": 157, "symmetry": "A (∥ b)", "relative_intensity": 5, "raman_active": true, "kinetic_energy": "F 96%"}, {"frequency_cm-1": 178, "symmetry": "B (⊥ b)", "relative_intensity": 22, "raman_active": true, "kinetic_energy": "F 68%, Cr 23%"}, {"frequency_cm-1": 186, "symmetry": "B (⊥ b)", "relative_intensity": 2, "raman_active": true, "kinetic_energy": "F 84%"}, {"frequency_cm-1": 222, "symmetry": "A (∥ b)", "relative_intensity": 8, "raman_active": true, "kinetic_energy": "F 91%"}, {"frequency_cm-1": 256, "symmetry": "B (⊥ b)", "relative_intensity": 6, "raman_active": true, "kinetic_energy": "F 61%, Sc 24%"}, {"frequency_cm-1": 263, "symmetry": "A (∥ b)", "relative_intensity": 0, "raman_active": true, "kinetic_energy": "F 47%, Sc 29%, Cr 24%"}, {"frequency_cm-1": 313, "symmetry": "B (⊥ b)", "relative_intensity": 4, "raman_active": true, "kinetic_energy": "F 98%"}, {"frequency_cm-1": 338, "symmetry": "B (⊥ b)", "relative_intensity": 8, "raman_active": true, "kinetic_energy": "F 96%", "motion": "stretches Sc–F and Cr–F"}, {"frequency_cm-1": 340, "symmetry": "A (∥ b)", "relative_intensity": 8, "raman_active": true, "kinetic_energy": "F 98%", "motion": "stretches Sc–F"}, {"frequency_cm-1": 409, "symmetry": "A (∥ b)", "relative_intensity": 88, "raman_active": true, "kinetic_energy": "F 71%, Sc 17%", "motion": "stretches Sc–F and Cr–F"}, {"frequency_cm-1": 411, "symmetry": "B (⊥ b)", "relative_intensity": 79, "raman_active": true, "kinetic_energy": "F 63%, Sc 31%", "motion": "stretches Sc–F"}, {"frequency_cm-1": 431, "symmetry": "A (∥ b)", "relative_intensity": 36, "raman_active": true, "kinetic_energy": "F 89%", "motion": "stretches Cr–F and Sc–F"}, {"frequency_cm-1": 443, "symmetry": "B (⊥ b)", "relative_intensity": 34, "raman_active": true, "kinetic_energy": "F 50%, Cr 35%, Sc 15%", "motion": "stretches Cr–F"}, {"frequency_cm-1": 455, "symmetry": "A (∥ b)", "relative_intensity": 5, "raman_active": true, "kinetic_energy": "F 66%, Cr 27%", "motion": "stretches Cr–F"}, {"frequency_cm-1": 457, "symmetry": "B (⊥ b)", "relative_intensity": 100, "raman_active": true, "kinetic_energy": "F 55%, Sc 43%", "motion": "stretches Sc–F"}, {"frequency_cm-1": 495, "symmetry": "A (∥ b)", "relative_intensity": 22, "raman_active": true, "kinetic_energy": "F 88%", "motion": "stretches Sc–F"}]}, "ground_state": {"method": "r²SCAN+U", "program": "dft", "energy_above_hull_meV_per_atom": 119, "magnetic_order": "ferromagnetic", "kind_of_order_is_decided_in_this_method": false}, "notes_on_the_results": {"notes": ["The second strongest line, at 409 cm⁻¹, is 88% as strong as the strongest, so a small error could make them change places.", "The Born charges, as means over directions and each element's atoms, are 3.63 for Sc, 1.74 for In, 2.18 for Cr and −1.26 for F. A line's dipole needn't follow from the mean Born charges, since their principal values run from 1.36 to 2.15 for In, from 1.65 to 2.53 for Cr and from −2.24 to −0.55 for F.", "The remaining notes are on the crystal's structure and ground state.", "The magnetic order is undecided, since the lowest states are too close to rank with confidence."]}, "run_times": {"this_property": ["r²SCAN+U finite-difference Γ-point phonons with their ground state (9 atoms, 90 k-points, spin-polarised): 4.3 min on 16 vCPUs (Intel Xeon).", "r²SCAN+U single point with Berry-phase polarisation, 7 runs (9 atoms, 180 k-points, spin-polarised): 32 to 38 s each on 4 vCPUs (Intel Xeon), summing to 4.0 min.", "r²SCAN+U single point with Berry-phase polarisation, 24 runs (9 atoms, 180 k-points, spin-polarised): 14 to 34 s each on 16 vCPUs, summing to 9.2 min.", "HSE06 single point (9 atoms, 36 k-points, spin-polarised): 2.1 min on 16 vCPUs (Intel Xeon).", "HSE06 DFPT permittivity and Born charges with their ground state (9 atoms, 36 k-points, further k-points of its own for the field's response, spin-polarised): 4.9 min on 16 vCPUs (Intel Xeon).", "Together these used 5.7 vCPU-hours."]}}